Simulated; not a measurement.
{"material": "amorphous SiO₂/largely crystalline HfO₂ with an oxide layer of 75% Rb and 25% Y", "family": "dipole layers between amorphous silica and largely crystalline hafnia", "design": {"dopant": "Rb", "codopant": "Y", "share": 25}, "added_cations_1e14_per_cm2": {"Rb": 5.44, "Y": 1.81}, "method": "Learned potentials made this structure. NEP89 quenched the two films, and PET-MAD relaxed them, and then, with every mass set to 25 u, melted the middle of the stack at 5000 K, held it at 3200 K for 4.5 ps, cooled it to 1400 K in 9 ps and then to 100 K, and relaxed it. r²SCAN at 500 eV (PAW, Γ point, dipole correction) then relaxed it for up to 12 steps, towards 0.12 eV/Å. Atoms tagged 0 stayed where the potentials put them, and those tagged 2 moved as one body. The undoped stacks' and crystalline oxides' values were calculated beforehand in the DFT code, with the same PAW files. A threshold shift is the vacuum step of a blank, which is the same stack with a layer of HfO₂, less this stack's.", "check_against_measurements": "This method missed its check: for six elements, differences between mean shifts were 0.32 V off, where 0.25 was allowed and predicting no change gives 0.44. That supports a large change's direction, and not its size. The other quantities are unchecked. No measured shift was compared for Rb. Measured with Y alone, in other stacks: −0.14 V for 0.1 nm of its oxide, and −0.22 V for 0.7 nm (Zheng et al., IEEE Transactions on Electron Devices, 2022).", "limits": "There is no silicon channel, gate metal or fixed charge, and the layer was put at the interface by hand. The potentials have no explicit long-range electrostatics. PET-MAD's energies favour large dipoles more than r²SCAN's do, so it probably exaggerates differences between layers. The slab's free faces can set its gap. The melt's height is fixed by an assumed volume for each oxide, which the added thickness mostly repeats.", "note": "This is one small glass. Its step scatters from glass to glass by 0.6 to 1.2 V, depending on the layer, so only the mean of many is a prediction. A state's shares are as the DFT code divides it among the atoms, and another division would give other shares.", "zero_of_the_shifts": "The blank only adds HfO₂ to HfO₂, which should shift nothing, yet its vacuum step lies 0.26 ± 0.05 V from that of the stack with no layer, for an unknown cause. So the zero of these shifts is unsure by about that much, and those from the blank were mostly more negative than the measured ones.", "threshold_shift_of_all_cells_V": {"mean": -1.668, "standard_error": 0.107, "cells": 122, "mean_from_the_stack_with_no_layer": -1.406}, "r2SCAN": {"vacuum_step_hafnia_less_silica_eV": -0.036, "slab_gap_eV": 3.893, "highest_filled_state_shares": {"Si": 0.0, "O": 0.9, "Hf": 0.06, "Y": 0.0, "Rb": 0.04}, "lowest_empty_state_shares": {"Si": 0.3, "O": 0.65, "Hf": 0.0, "Y": 0.0, "Rb": 0.04}, "threshold_shift_V": -1.939, "largest_force_left_eV_per_angstrom": 0.112, "dopants": {"Rb": {"effective_coordination_number": 5.71, "oxygen_bond_angstrom": 2.892, "share_of_its_oxygens_on_Si": 0.73, "share_of_its_oxygens_on_Hf": 0.27}, "Y": {"effective_coordination_number": 4.76, "oxygen_bond_angstrom": 2.237, "share_of_its_oxygens_on_Si": 0.7, "share_of_its_oxygens_on_Hf": 0.3}}, "Si_O_Si_bridges": 43, "oxygens_on_one_Si": 10, "O_O_bonds": 0}, "structure_from_the_learned_potentials": {"cell_angstrom": [10.5, 10.5, 29.0], "elements": "Si Si O O O Si O Si Si O O Si O O Si O O O O O O Si O O Si Si Si Si O O O Si O O O O Si O Si O O O O O Si O O O Si O O Si O Si O O Si O O O Si O Si O O O O O Si O Si O O O O Hf O Hf O Hf O O Hf O Hf Hf O O Hf O O O Hf O Hf O Hf O O O Hf O Hf O Hf Hf O Hf O O O O O O O O O O O O Hf O O O O Hf Hf O O Hf O O O Hf Hf Hf O Hf O O Hf O O O Y Rb Rb O Rb Rb O Rb O O Y O O Rb", "tags": "01101100010001111011011010111101100111011111110010010011101000001100010021211111222212222112121221111122111221211121212122121212122221222111221111111111111111", "positions_angstrom": [[5.265, 9.789, 6.224], [7.562, 5.788, 9.292], [1.154, 6.671, 13.536], [4.364, 3.748, 6.628], [8.615, 5.194, 10.34], [1.618, 5.934, 12.173], [2.082, 4.79, 7.279], [4.171, 7.804, 8.237], [0.012, 1.104, 6.951], [3.307, 9.294, 11.868], [4.382, 6.175, 7.956], [0.307, 8.926, 5.959], [2.952, 1.602, 7.434], [0.957, 2.797, 13.698], [9.795, 9.176, 11.161], [6.97, 8.317, 12.368], [9.966, 8.312, 12.514], [5.263, 8.869, 7.601], [9.561, 0.881, 14.879], [9.03, 0.057, 11.474], [6.665, 4.502, 8.749], [3.631, 7.814, 11.23], [1.814, 2.931, 9.146], [0.81, 10.486, 6.062], [3.397, 2.168, 16.246], [8.231, 9.89, 6.196], [0.034, 7.896, 14.012], [6.441, 6.981, 11.771], [2.839, 4.935, 12.568], [0.854, 9.477, 10.686], [0.596, 0.721, 8.449], [6.806, 3.94, 12.417], [9.847, 2.884, 10.911], [3.448, 6.298, 5.588], [4.139, 8.991, 5.298], [4.766, 6.999, 12.009], [2.099, 10.253, 11.287], [6.637, 3.107, 10.929], [2.056, 1.378, 8.767], [2.269, 6.997, 11.133], [9.24, 8.364, 9.801], [4.944, 2.598, 16.392], [6.596, 6.79, 10.118], [5.269, 3.886, 12.992], [10.002, 4.359, 10.381], [1.597, 0.616, 12.564], [1.498, 8.148, 5.168], [10.365, 4.466, 8.755], [2.216, 1.891, 13.42], [6.758, 9.815, 5.537], [2.825, 8.132, 7.379], [5.689, 3.57, 9.675], [8.307, 6.558, 8.048], [2.994, 7.885, 5.771], [4.136, 8.206, 9.756], [2.74, 0.596, 10.009], [3.941, 3.88, 12.072], [8.932, 0.849, 6.587], [0.935, 9.024, 14.779], [9.318, 9.075, 5.27], [3.603, 5.219, 6.849], [0.397, 2.699, 6.84], [4.455, 2.186, 7.235], [5.073, 0.924, 6.398], [4.351, 4.089, 10.467], [0.485, 5.2, 11.342], [5.297, 2.321, 8.634], [10.45, 8.149, 7.377], [1.056, 3.74, 7.949], [6.996, 5.565, 12.393], [9.045, 8.014, 8.207], [8.076, 9.159, 7.629], [2.01, 5.468, 23.772], [5.454, 6.786, 19.605], [9.005, 5.468, 23.769], [9.053, 8.234, 18.583], [5.608, 8.046, 16.302], [3.736, 5.609, 19.633], [9.416, 7.306, 14.957], [7.194, 0.432, 19.654], [8.999, 2.659, 23.828], [2.004, 0.218, 23.778], [0.256, 1.51, 23.406], [0.26, 0.256, 21.823], [8.998, 2.996, 18.62], [9.012, 9.347, 22.309], [9.01, 0.219, 23.78], [0.256, 2.982, 22.02], [3.758, 6.758, 23.405], [7.376, 1.845, 18.129], [5.638, 4.313, 20.116], [5.507, 7.908, 23.832], [7.241, 5.723, 19.666], [5.503, 0.217, 23.765], [2.017, 8.114, 18.604], [7.265, 0.251, 21.822], [2.008, 4.095, 22.301], [8.976, 4.322, 20.176], [1.92, 4.337, 20.133], [1.993, 1.576, 19.874], [5.676, 3.112, 18.271], [5.528, 9.651, 20.15], [9.003, 4.093, 22.303], [7.243, 5.504, 21.822], [0.249, 5.694, 19.737], [3.692, 0.312, 19.603], [0.255, 7.076, 18.18], [5.5, 4.098, 22.305], [2.01, 2.66, 23.829], [7.49, 7.053, 18.09], [2.007, 7.91, 23.83], [9.024, 6.856, 20.061], [1.94, 9.555, 20.141], [5.312, 1.559, 19.498], [7.262, 8.228, 22.02], [9.03, 1.578, 20.032], [5.503, 5.466, 23.783], [9.065, 9.566, 20.137], [3.745, 0.249, 21.817], [3.776, 3.945, 18.451], [5.508, 9.339, 22.301], [5.5, 2.658, 23.829], [1.992, 6.844, 20.126], [3.758, 8.224, 22.012], [7.355, 9.564, 18.184], [3.752, 1.508, 23.398], [1.868, 3.056, 18.434], [3.754, 2.972, 22.004], [3.326, 6.736, 17.983], [7.257, 6.757, 23.406], [0.26, 8.228, 22.01], [0.262, 5.505, 21.817], [7.25, 2.978, 22.01], [0.258, 0.438, 19.671], [0.26, 6.762, 23.4], [2.009, 9.346, 22.303], [3.762, 5.501, 21.821], [5.648, 8.286, 18.144], [2.237, 3.288, 16.399], [3.74, 9.304, 18.261], [7.253, 1.512, 23.401], [9.012, 7.908, 23.832], [7.351, 4.35, 18.1], [0.119, 1.77, 18.002], [0.616, 0.312, 16.013], [0.272, 4.883, 15.487], [3.508, 7.94, 14.802], [3.345, 2.4, 12.364], [7.483, 9.49, 14.867], [7.137, 5.859, 15.456], [0.163, 4.283, 18.228], [5.959, 0.002, 11.251], [7.898, 3.163, 13.244], [3.01, 1.266, 17.583], [9.608, 1.796, 12.896], [0.282, 9.604, 18.038], [2.92, 1.337, 14.842], [8.303, 1.502, 9.273]]}, "structure_after_r2SCAN": {"cell_angstrom": [10.5, 10.5, 29.0], "elements": "Si Si O O O Si O Si Si O O Si O O Si O O O O O O Si O O Si Si Si Si O O O Si O O O O Si O Si O O O O O Si O O O Si O O Si O Si O O Si O O O Si O Si O O O O O Si O Si O O O O Hf O Hf O Hf O O Hf O Hf Hf O O Hf O O O Hf O Hf O Hf O O O Hf O Hf O Hf Hf O Hf O O O O O O O O O O O O Hf O O O O Hf Hf O O Hf O O O Hf Hf Hf O Hf O O Hf O O O Y Rb Rb O Rb Rb O Rb O O Y O O Rb", "tags": "01101100010001111011011010111101100111011111110010010011101000001100010021211111222212222112121221111122111221211121212122121212122221222111221111111111111111", "positions_angstrom": [[5.265, 9.789, 6.224], [7.569, 5.781, 9.291], [0.95, 6.22, 13.518], [4.364, 3.748, 6.628], [8.618, 5.188, 10.35], [1.578, 5.692, 12.134], [2.082, 4.79, 7.279], [4.171, 7.804, 8.237], [0.012, 1.104, 6.951], [3.243, 9.229, 11.849], [4.382, 6.175, 7.956], [0.307, 8.926, 5.959], [2.952, 1.602, 7.434], [0.971, 2.82, 13.365], [9.805, 8.985, 11.191], [6.938, 8.272, 12.366], [9.957, 8.01, 12.477], [5.263, 8.869, 7.601], [9.83, 0.698, 14.708], [9.1, -0.134, 11.582], [6.665, 4.502, 8.749], [3.569, 7.735, 11.254], [1.823, 2.928, 9.155], [0.81, 10.486, 6.062], [3.414, 1.806, 15.808], [8.231, 9.89, 6.196], [0.061, 7.589, 13.966], [6.398, 6.95, 11.751], [2.894, 4.822, 12.554], [0.84, 9.246, 10.62], [0.596, 0.721, 8.449], [6.803, 3.848, 12.36], [9.643, 2.725, 10.74], [3.448, 6.298, 5.588], [4.139, 8.991, 5.298], [4.734, 6.929, 11.996], [2.05, 10.114, 11.152], [6.64, 3.027, 10.892], [2.056, 1.378, 8.767], [2.21, 6.892, 11.245], [9.182, 8.3, 9.805], [4.993, 2.083, 16.0], [6.582, 6.769, 10.107], [5.255, 3.697, 12.935], [9.922, 4.216, 10.317], [1.456, 0.588, 12.297], [1.498, 8.148, 5.168], [10.365, 4.466, 8.755], [2.164, 1.847, 13.073], [6.758, 9.815, 5.537], [2.825, 8.132, 7.379], [5.725, 3.549, 9.644], [8.307, 6.558, 8.048], [2.994, 7.885, 5.771], [4.029, 8.118, 9.764], [2.723, 0.469, 9.918], [3.967, 3.803, 11.95], [8.932, 0.849, 6.587], [1.175, 8.605, 14.547], [9.318, 9.075, 5.27], [3.603, 5.219, 6.849], [0.397, 2.699, 6.84], [4.455, 2.186, 7.235], [5.073, 0.924, 6.398], [4.413, 4.158, 10.404], [0.547, 4.904, 11.243], [5.297, 2.321, 8.634], [10.45, 8.149, 7.377], [1.056, 3.74, 7.949], [6.915, 5.482, 12.342], [9.045, 8.014, 8.207], [8.076, 9.159, 7.629], [2.064, 4.732, 23.39], [5.514, 6.081, 19.278], [9.06, 4.732, 23.387], [9.118, 7.544, 18.126], [5.628, 7.51, 15.959], [3.802, 4.923, 19.277], [9.46, 7.207, 15.058], [7.255, -0.273, 19.272], [9.053, 1.922, 23.446], [2.059, -0.519, 23.396], [0.311, 0.773, 23.024], [0.315, -0.48, 21.441], [9.038, 2.3, 18.262], [9.066, 8.611, 21.927], [9.065, -0.517, 23.398], [0.31, 2.246, 21.638], [3.812, 6.021, 23.023], [7.423, 1.151, 17.754], [5.725, 3.592, 19.734], [5.561, 7.171, 23.45], [7.304, 5.031, 19.295], [5.557, -0.519, 23.383], [2.074, 7.451, 18.244], [7.32, -0.486, 21.44], [2.063, 3.359, 21.919], [9.016, 3.619, 19.809], [1.962, 3.631, 19.757], [2.1, 0.861, 19.422], [5.746, 2.44, 17.902], [5.597, 8.931, 19.771], [9.057, 3.357, 21.921], [7.298, 4.768, 21.441], [0.301, 5.018, 19.37], [3.757, -0.387, 19.309], [0.344, 6.393, 17.788], [5.555, 3.361, 21.923], [2.064, 1.924, 23.447], [7.5, 6.389, 17.73], [2.062, 7.174, 23.449], [9.086, 6.165, 19.624], [1.986, 8.843, 19.795], [5.344, 0.84, 19.068], [7.316, 7.492, 21.638], [9.066, 0.87, 19.664], [5.557, 4.729, 23.401], [9.129, 8.847, 19.721], [3.8, -0.488, 21.435], [3.844, 3.25, 18.13], [5.563, 8.603, 21.92], [5.554, 1.922, 23.447], [2.058, 6.141, 19.738], [3.813, 7.488, 21.63], [7.404, 8.896, 17.795], [3.807, 0.772, 23.017], [1.9, 2.427, 18.047], [3.809, 2.236, 21.622], [3.455, 6.104, 17.636], [7.311, 6.021, 23.025], [0.315, 7.492, 21.628], [0.316, 4.769, 21.436], [7.304, 2.242, 21.628], [0.313, -0.259, 19.314], [0.315, 6.025, 23.019], [2.064, 8.61, 21.921], [3.816, 4.765, 21.439], [5.668, 7.618, 17.816], [2.316, 2.975, 16.064], [3.76, 8.704, 17.898], [7.307, 0.775, 23.019], [9.067, 7.172, 23.45], [7.417, 3.676, 17.707], [0.178, 1.118, 17.691], [0.847, -0.168, 15.792], [0.018, 4.428, 15.323], [3.489, 6.545, 14.842], [3.307, 2.325, 12.003], [7.598, 9.263, 14.898], [7.218, 5.452, 15.201], [0.182, 3.619, 17.875], [5.588, 0.282, 12.62], [7.888, 3.093, 13.226], [2.879, 0.721, 16.929], [9.626, 1.666, 12.788], [0.389, 8.954, 17.676], [3.001, 1.169, 14.324], [7.977, 0.944, 9.424]]}, "run_times": ["melt and quench of 2 cells with the learned potential PET-MAD, 64 runs (158 atoms): 3,027 to 5,849 s each on 4 vCPUs (AMD EPYC).", "r²SCAN relaxation, 123 runs (158 atoms): 144 to 1,060 s each on 16 vCPUs (AMD EPYC, Intel Xeon).", "HSE06 single point, 4 runs (158 atoms): 428 to 952 s each on 16 vCPUs (AMD EPYC, Intel Xeon)."]}